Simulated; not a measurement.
{"formula": "ScAg2Al", "space_group": "Fm-3m", "property": "orbital make-up of the electronic states", "method": {"name": "r²SCAN, with Löwdin's projections of the states", "program": "our DFT code", "known_error": "In our tests on 61 crystals, our DFT code and VASP agreed within 0.05 eV on a centre and 1 point on a share nine times in ten, but another choice of orbitals often changes a share by 10 to 60% of itself, and typically moves a centre by 0.1 eV, or by 0.3 for an early metal's d and 0.7 for a metal's p."}, "notes": ["Our DFT code projects the states on free atoms' orbitals, made orthogonal by Löwdin's method, and our own script averages over energy, so counts and shares are approximate.", "A shell's centre is the mean energy of the middle 80% of its filled states, over all its element's atoms, and its marks are the means around their 10% and 90% points. Its count includes its share of the bonds, so a formally empty shell has one too.", "Energies are from the Fermi level, and states are counted down to −12 eV, or −17 for Sc 3d and Al 3p. A shell may have gaps between its marks, so its centre is a mean and needn't be a level. Weight in a distant band can pull a mark far out, and the centre too.", "Densities of states are of both spins, and are converged to about 5%, except beside narrow peaks and in dips. Those at the Fermi level are averaged over about 0.1 eV, so beside a steep edge they take in its tail.", "The rest of the states lies in shells that aren't named, such as most elements' outer s, or in no orbital, as between the atoms. Most metals' empty p shells aren't projected on, so their neighbours' counts and shares take in part of that weight.", "The d shell of Sc is wide enough to take in part of the neighbours' states, so its weight in the filled states and at the Fermi level can be too high."], "structure": {"cell": {"a": 6.559}, "sites": [["Sc", "4a", 0, 0, 0], ["Ag", "8c", 0.25, 0.25, 0.25], ["Al", "4b", 0.5, 0.5, 0.5]], "relaxed_in": "r²SCAN", "starting_structure": "a measured one from the Crystallography Open Database"}, "values": {"filled_shells": {"Sc 3d": {"electrons_per_atom": 2.0, "centre_eV": -2.06, "lower_mark_eV": -6.1, "upper_mark_eV": -0.2}, "Ag 4d": {"electrons_per_atom": 9.7, "centre_eV": -5.52, "lower_mark_eV": -6.3, "upper_mark_eV": -4.5}, "Al 3p": {"electrons_per_atom": 2.9, "centre_eV": -2.79, "lower_mark_eV": -6.2, "upper_mark_eV": -0.5}}, "states_at_the_fermi_level_per_eV_per_atom": 0.37, "mean_states_per_eV_per_atom_in_ranges_from_the_fermi_level": {"−1.5 to 0 eV": 0.46, "−0.3 to 0 eV": 0.45, "0 to 0.3 eV": 0.3, "0 to 1.5 eV": 0.32}, "shares_at_the_fermi_level_percent": {"Sc 3d": 55, "Al 3p": 22, "Ag 4d": 8, "the rest": 15}, "states_at_the_fermi_level_per_eV_per_atom_of_its_element": {"Sc 3d": 0.82, "Ag 4d": 0.058, "Al 3p": 0.33}}, "ground_state": {"method": "r²SCAN", "program": "our DFT code", "energy_above_hull_meV_per_atom": 0, "magnetic_order": "none"}, "notes_on_the_results": {"notes": ["Within 1.5 eV of the Fermi level the density of states, per eV and atom and averaged over about 0.1 eV, is highest (0.52) at the upper end of that range. Within 1.5 eV of the Fermi level it is lowest (0.23) at +0.45 eV."]}, "run_times": {"this_property": ["Our DFT code, r²SCAN single point with density of states (4 atoms, 9×9×9 k-mesh, 17×17×17 k-mesh for the density of states): 8 s on 4 vCPUs (Intel Xeon)."]}}